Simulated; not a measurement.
{"formula": "Ba4AgAuO6", "space_group": "Cmcm", "property": "point defect", "of": {"defect": "K on Ba's site", "site": ["Ba", "8e", 0.3536, 0, 0]}, "method": {"name": "r²SCAN supercell at one k-point, searched from several starting structures in PBEsol, relaxed in VASP, given its energies by single points in our DFT code, corrected for its size, and set against HSE06's band edges", "program": "VASP 6.6.1 for the supercells' structures, with our DFT code for their energies, our DFT code for the band edges and the permittivity, and pydefect 0.10.1 for the correction", "known_error": "Twenty-four acceptors' levels were 0.26 eV from measured ones on average, and mostly too deep, and localised holes were up to 0.8 eV too deep; formation energies were 0.5 eV off for Schottky and Frenkel pairs, nearly all in halides, and a like calculation of neutral oxygen vacancies was 0.8 eV off. All those tests but the oxygen vacancies' had VASP's energies for the supercells, and not our DFT code's. The cells weren't relaxed again in our DFT code, which would usually change the energies only slightly."}, "notes": ["Charges from +1 to −1 were calculated, in a supercell of 72 atoms whose images lie 10.9 Å apart. There, at one mean-value k-point, away from Γ, VASP relaxed nine defect structures with PBEsol, and then, with r²SCAN, the best at each charge that the defect held. A relaxation stops, often at its first step in the second functional, once it is predicted to gain under 4 meV more in the first or 8 meV in the second, and that gain is counted. One that runs out of steps may have up to 50 meV left. The size correction (after Kumagai and Oba) uses a static permittivity of 12 to 20 by axis. Of two sites it is on the one that is lowest at a charge of −1, by 0.08 eV in PBEsol. Its other charges were started only there, and on another site its levels may differ.", "The remaining notes are on the crystal's structure and ground state.", "r²SCAN puts Cu's and Ag's filled d levels too high, so such a compound's gap is typically 0.8 to 1.5 eV too narrow, and can close."], "caution": "Some of these results are doubtful; see the notes after them.", "values": {"host_band_gap_eV": 3.06, "stable_charges": [0, -1], "further_charges_may_be_stable": true, "transition_levels": [{"charges": "0/-1", "above_valence_band_eV": 0.21, "below_conduction_band_eV": 2.85}], "formation_energy_with_fermi_level_at_valence_band_top_eV": {"0": 0.96, "-1": 1.17}, "formation_energy_with_fermi_level_in_mid_gap_eV": -0.36, "growth_for_these_energies": {"favours_the_defect": "most", "chemical_potentials_from_elements_at_0_K_eV": {"K": -1.46, "Ba": -4.49}, "in_equilibrium_with": ["O₂ gas at 1000 K and 1 bar", "solid KAgO from the Materials Project", "solid K₃AuO₃ (structure by analogy)"]}, "unpaired_electrons": {"0": 1, "-1": 0}}, "structure": {"cell": {"a": 13.258, "b": 5.807, "c": 11.431}, "sites": [["Ag", "4c", 0, 0.4052, 0.25], ["Ba", "8e", 0.3536, 0, 0], ["Ba", "8g", 0.1457, 0.9338, 0.25], ["Au", "4a", 0, 0, 0], ["O", "8e", 0.1538, 0, 0], ["O", "8f", 0, 0.27, 0.6089], ["O", "8g", 0.1598, 0.4022, 0.25]], "relaxed_in": "r²SCAN", "starting_structure": "a measured one from the Crystallography Open Database"}, "ground_state": {"method": "r²SCAN", "program": "our DFT code", "energy_above_hull_meV_per_atom": 0, "magnetic_order": "none"}, "notes_on_the_results": {"notes": ["Aligned by the mean electrostatic potential, HSE06's valence-band top lies 0.54 eV below r²SCAN's, and its conduction-band bottom 0.34 eV above r²SCAN's, whose gap is 2.18 eV with the supercell's settings. These values leave out spin–orbit coupling, which hardly changes the ground state's gap. Unless it is said below, a deep level stays put while those edges move, so its depth changes by that edge's shift.", "The formation energies and levels are from single points in our DFT code with r²SCAN, at the same k-point, on the structures that VASP relaxed: the perfect cell's and the defect's at a charge of −1, and also as the trapped hole distorts it. The elements' energies are our DFT code's too, as the chemical potentials are. The structures, the spins, the orbitals that decide which states count and the relaxation that follows a capture are VASP's. So are r²SCAN's own gap and band edges above.", "At the level (0/−1) the hole is localised on a single Ag (one with 4 O neighbours), though it is at the point of spreading. Its energy is taken from the orbital that it empties, in the distorted cell with that orbital filled, since r²SCAN would spread it out, and moves with the valence-band top from r²SCAN to HSE06. In our tests holes that spread this far over their neighbours came out 0.2 to 0.3 eV too deep in a cell of the usual size. So this acceptor may really be shallow. It isn't known whether the defect can turn positive, since no starting structure put a second hole into the first one's distortion.", "At a charge of −1, it has 7 O at 2.70 to 3.06 Å, where Ba had 7 O at 2.65 to 2.92 Å. At a charge of 0 the defect has the localised hole. 42% of its orbital is on one Ag, with 29% in all on three O nearby. The Ag's 4 bonds to O, of 2.10 to 2.50 Å, shorten by between 0.06 and 0.33 Å. The Ag moves 0.26 Å relative to those neighbours.", "The following capture's numbers are only for information, and aren't settled, since the carrier is loosely trapped, and in GaN such a one's emission came out 0.8 eV too low. At a charge of 0 the defect can capture an electron from the conduction-band bottom, which frees 2.85 eV. The atoms then move, by 4.3 amu^½ Å in mass-weighted distance, and give 0.97 eV to phonons, so the emission peaks at 1.88 eV. Of that relaxation, 0.21 eV is the correction for the cell's size, mostly for the ions' polarisation beyond it. The motion and its forces are only those within the cell. By the forces that set off that motion, the phonons' mean energy is 41 meV, and so the Huang–Rhys factor is 23. That makes the band 0.47 eV wide at half its height in the cold, and 0.58 eV at 300 K. The two states' parabolas cross 0.92 eV up, which is the classical barrier to capture without light. Any error in HSE06's gap passes into these energies.", "O₂ is taken as no richer than at 1000 K and 1 bar, and all else is at 0 K. With the Fermi level less than 1.89 eV below the conduction-band bottom its energy is below zero, so it would form until it had pushed the Fermi level back.", "Only the nearest neighbours are listed, so longer bonds may be left out. HSE06 often makes so wide a gap too narrow, by a few tenths of an eV or, in the widest, by over 2 eV, so levels may lie further from one edge or both than is given, and one just inside the true gap may be missed. The edges' error also passes into the formation energies of charged states, and of those with a shallow or localised carrier."]}, "run_times": {"this_property": ["Our DFT code, r²SCAN single point (24 atoms, 24 k-points): 23 s on 4 vCPUs (AMD EPYC).", "Our DFT code, HSE06 single point with band energies (24 atoms, 24 k-points, bands at 5 k-points): 4.9 min on 16 vCPUs (AMD EPYC).", "Our DFT code, r²SCAN single point with band energies (24 atoms, 75 k-points, bands at 4 k-points): 11 s on 16 vCPUs (AMD EPYC).", "Our DFT code, r²SCAN DFPT Γ-point phonons, permittivity and Born charges with their ground state (24 atoms, 40 k-points, further k-points of its own for the field's response): 8.4 min on 16 vCPUs (Intel Xeon).", "pydefect, finite-size charge corrections, 21 runs: 2 to 6 s each on 4 vCPUs (AMD EPYC), summing to 65 s.", "Our DFT code, r²SCAN single point, 3 runs (72 atoms, 1 k-point): from 29 s to 97 s (charged cell) on 4 vCPUs (Intel Xeon), summing to 3.5 min.", "Our DFT code, r²SCAN single point with band energies (24 atoms, 75 k-points, bands at 13 k-points): 87 s on 4 vCPUs (Intel Xeon).", "Its runs, timed or not, include those on the perfect crystal, and any on an element, but not those behind its hull of competing phases."]}}